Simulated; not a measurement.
{"formula": "Ca2Al(SO4)2ClF2·4H2O", "space_group": "I4/m", "property": "band gap", "method": {"name": "HSE06, without phonons or spin–orbit coupling, but for the values that name the coupling", "program": "dft"}, "notes": ["Coordinates of k are in the reciprocal axes of the conventional cell."], "values": {"band_gap_eV": 7.27, "gap_type": "indirect, but nearly direct", "valence_top_at": "zone-boundary point k = (0, 0, 1)", "conduction_bottom_at": "Γ", "least_direct_gap_eV": 7.3, "least_direct_gap_at": "Γ", "band_gap_with_spin_orbit_eV": 7.23}, "structure": {"cell": {"a": 6.842, "c": 13.266}, "sites": [["Ca", "4e", 0, 0, 0.2997], ["Al", "2a", 0, 0, 0], ["H", "16i", 0.1062, 0.3371, 0.0601], ["S", "4d", 0, 0.5, 0.25], ["Cl", "2b", 0, 0, 0.5], ["O", "8h", 0.0502, 0.2759, 0], ["O", "16i", 0.067, 0.6631, 0.3148], ["F", "4e", 0, 0, 0.1323]], "relaxed_in": "r²SCAN", "starting_structure": "a measured one from the Crystallography Open Database"}, "ground_state": {"method": "r²SCAN", "program": "dft", "energy_above_hull_meV_per_atom": 2, "band_gap_eV": 6.32, "magnetic_order": "none"}, "notes_on_the_results": {"notes": ["The gap with spin–orbit coupling is HSE06's, less the 0.04 eV that the coupling takes from the gap in r²SCAN on this structure."], "on_the_method": {"known_error": "In our tests on 19 crystals other than halides to which it gave over 6 eV, HSE06 missed the measured gap, mostly an edge of absorption, by 0.65 eV on average, and was usually too narrow."}}, "run_times": {"this_property": ["HSE06 single point with band energies (28 atoms, 16 k-points, bands at 2 k-points): 23 s on 16 vCPUs (AMD EPYC).", "r²SCAN+SOC single point with band energies (28 atoms, 32 k-points, with a search for the band edges over many further k-points): 18 s on 16 vCPUs (AMD EPYC).", "Together these used 11 vCPU-minutes.", "Of these, the runs added for a study of the band edges with spin–orbit coupling (methods run: r²SCAN+SOC) used 4.8 vCPU-minutes.", "A calculation may also rest on runs that weren't added for it."]}}